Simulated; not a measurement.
{"formula": "Ba2GdMoO6", "space_group": "C2/m", "property": "altermagnetism and spin splitting", "method": {"name": "r²SCAN+U (U = 2.7 eV on Mo)", "program": "dft", "known_error": "Its classing of a given order agreed with a second analysis for all 137 antiferromagnets in our tests, so it is as sure as the calculated order and structure."}, "notes": ["These values belong to the calculated collinear order, which may well not be the real one, and another order would have others.", "The remaining notes are on the crystal's structure and ground state.", "The gap in r²SCAN+U may be too narrow, but a U on Mo or W can also open a gap in a crystal that is really a metal.", "r²SCAN+U can choose the wrong magnetic order, or give one to a crystal that really has none."], "values": {"is_altermagnet": false, "largest_spin_moment_within_a_sphere_μB": 6.83}, "structure": {"cell": {"a": 8.336, "b": 8.566, "c": 5.948, "beta": 134.45}, "sites": [["Ba", "4g", 0, 0.2516, 0], ["Gd", "2c", 0, 0, 0.5], ["Mo", "2d", 0, 0.5, 0.5], ["O", "4h", 0, 0.2642, 0.5], ["O", "4i", 0.2419, 0, 0.438], ["O", "4i", 0.2963, 0, 0.0289]], "relaxed_in": "r²SCAN+U (U = 2.7 eV on Mo)", "starting_structure": "a calculated one from the Materials Project"}, "ground_state": {"method": "r²SCAN+U", "program": "dft", "energy_above_hull_meV_per_atom": 0, "magnetic_order": "antiferromagnetic"}, "notes_on_the_results": {"notes": ["In the calculated order, Mo spins are parallel out to 5.95 Å, and opposed in all of the Mo–Mo pairs at 5.98 Å and in all at 6.03 Å. In the calculated order, Gd spins are parallel out to 5.95 Å, and opposed in all of the Gd–Gd pairs at 5.98 Å and in all at 6.03 Å. The real crystal's pattern can be another.", "It isn't an altermagnet, since a translation takes one spin's atoms to the other's, which makes the two spins' bands the same at every k-point. None of the orders that were searched is one.", "The remaining notes are on the crystal's structure and ground state.", "The crystal's relaxation began in space group P-1 with 10 atoms in the primitive cell, and ended within 0.03 Å of the higher symmetry of space group C2/m."]}}